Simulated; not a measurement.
{"formula": "MgZrInAl", "space_group": "Pmmm", "property": "plasma frequency and Fermi velocity", "method": {"name": "r²SCAN", "program": "The DFT code and BoltzTraP2 26.3.1", "known_error": "In our tests on 28 metals, its plasma frequencies missed the measured ones by 13% in the median and were mostly too high, most of all in the magnets Fe and FeSn, at 1.7 and 2.6 times the measured."}, "notes": ["BoltzTraP2 interpolated the bands from 425 irreducible k-points. The sums over the Fermi surface are at 300 K, without spin–orbit coupling. The plasma frequency is Drude's, unscreened. All electrons are taken to have one mean free path λ, which isn't calculated. Correlations that make electrons heavier are left out."], "values": {"plasma_frequency_eV": 4.84, "rms_fermi_velocity_1e5_m_per_s": 8.04, "resistivity_times_mean_free_path_1e-16_ohm_m2": 18.0, "lowest_plasma_frequency_eV": 4.45, "highest_plasma_frequency_eV": 5.03, "resistivity_times_mean_free_path_along_best_axis_1e-16_ohm_m2": 16.0, "resistivity_times_mean_free_path_along_worst_axis_1e-16_ohm_m2": 21.1}, "structure": {"cell": {"a": 4.223, "b": 4.272, "c": 4.398}, "sites": [["Mg", "1a", 0, 0, 0], ["Zr", "1g", 0, 0.5, 0.5], ["In", "1f", 0.5, 0.5, 0], ["Al", "1d", 0.5, 0, 0.5]], "relaxed_in": "r²SCAN", "starting_structure": "a calculated one from the Alexandria database"}, "ground_state": {"method": "r²SCAN", "program": "dft", "energy_above_hull_meV_per_atom": 48, "magnetic_order": "none"}, "notes_on_the_results": {"notes": ["The plasma frequency is 5.03 eV along a, 5.00 along b and 4.45 along c, with a root mean square of 4.84. On their own k-mesh, these sums have 0.27 states per eV and atom at the Fermi level.", "The resistivity times λ is 16.0 × 10⁻¹⁶ Ω m² along b, 17.8 along a and 21.1 along c, with a harmonic mean of 18.0."]}, "run_times": {"this_property": ["r²SCAN single point with band energies, 3 runs (4 atoms, 588 k-points): from 7 s (bands at 164 k-points) to 12 s (bands at 320 k-points) on 4 vCPUs (AMD EPYC), summing to 28 s.", "BoltzTraP2, band interpolation and Boltzmann transport, 2 runs (4 atoms, 3 bands): 8 s (425 irreducible k-points) and 9 s (164 irreducible k-points) on 4 vCPUs (AMD EPYC).", "Together these used 3.0 vCPU-minutes."]}}